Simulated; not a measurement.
{"formula": "Ti6ZnSb", "space_group": "Pm-3", "property": "altermagnetism and spin splitting", "method": {"name": "r²SCAN", "program": "dft", "known_error": "Its classing of a given order agreed with a second analysis for all 137 antiferromagnets in our tests, so it is as sure as the calculated order and structure."}, "notes": ["In the calculated order, spins are opposed in half of the Ti–Ti pairs at 2.51 Å and in half at 2.64 Å. The real crystal's pattern can be another.", "The values leave out spin–orbit coupling.", "The remaining notes are on the crystal's structure and ground state.", "r²SCAN can give a metal moments that are too large, or that the real one lacks, and can choose the wrong order."], "caution": "The crystal's structure or ground state is in some doubt; see the notes after the results.", "values": {"is_altermagnet": false}, "structure": {"cell": {"a": 5.142}, "sites": [["Ti", "6f", 0.2437, 0, 0.5], ["Zn", "1a", 0, 0, 0], ["Sb", "1b", 0.5, 0.5, 0.5]], "relaxed_in": "r²SCAN", "starting_structure": "a calculated one from the Open Quantum Materials Database"}, "ground_state": {"method": "r²SCAN", "program": "dft", "energy_above_hull_meV_per_atom": 28, "magnetic_order": "antiferromagnetic", "kind_of_order_is_decided_in_this_method": false}, "notes_on_the_results": {"notes": ["It isn't an altermagnet, since a translation takes one spin's atoms to the other's, which makes the two spins' bands the same at every k-point. None of the orders that were searched is one.", "The remaining notes are on the crystal's structure and ground state.", "The magnetic order is undecided, since the lowest states are too close to rank with confidence.", "In its magnetic order, a distortion strains the crystal by up to 0.4%, which is averaged out in the structure that is given."]}}